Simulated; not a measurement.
{"formula": "Ca2LaRh2", "space_group": "Immm", "property": "orbital make-up of the electronic states", "method": {"name": "r²SCAN, with Löwdin's projections of the states", "program": "our DFT code", "known_error": "In our tests on 61 crystals, our DFT code and VASP agreed within 0.05 eV on a centre and 1 point on a share nine times in ten, but another choice of orbitals often changes a share by 10 to 60% of itself, and typically moves a centre by 0.1 eV, or by 0.3 for an early metal's d and 0.7 for a metal's p."}, "notes": ["Our DFT code projects the states on free atoms' orbitals, made orthogonal by Löwdin's method, and our own script averages over energy, so counts and shares are approximate.", "A shell's centre is the mean energy of the middle 80% of its filled states, over all its element's atoms, and its marks are the means around their 10% and 90% points. Its count includes its share of the bonds, so a formally empty shell has one too.", "Energies are from the Fermi level, and states are counted down to −12 eV, or −17 for La 5d. A shell may have gaps between its marks, so its centre is a mean and needn't be a level. Weight in a distant band can pull a mark far out, and the centre too.", "Densities of states are of both spins, and are converged to about 5%, except beside narrow peaks and in dips. Those at the Fermi level are averaged over about 0.1 eV, so beside a steep edge they take in its tail.", "The rest of the states lies in shells that aren't named, such as most elements' outer s, or in no orbital, as between the atoms. Most metals' empty p shells aren't projected on, so their neighbours' counts and shares take in part of that weight.", "The empty d shell of Ca is projected on for the shares, and not for the counts.", "The d shells of Ca and La are wide enough to take in part of the neighbours' states, so their weight in the filled states and at the Fermi level can be too high.", "The f shell of La is empty in the free atom, so its count is mixed in from other states, and its weight in the filled states and at the Fermi level depends much on the projection."], "values": {"filled_shells": {"La 5d": {"electrons_per_atom": 2.5, "centre_eV": -2.28, "lower_mark_eV": -3.5, "upper_mark_eV": -0.5}, "La 4f": {"electrons_per_atom": 0.3, "centre_eV": -1.74, "lower_mark_eV": -3.0, "upper_mark_eV": -0.5}, "Rh 4d": {"electrons_per_atom": 8.6, "centre_eV": -2.27, "lower_mark_eV": -3.2, "upper_mark_eV": -1.3}}, "states_at_the_fermi_level_per_eV_per_atom": 0.46, "mean_states_per_eV_per_atom_in_ranges_from_the_fermi_level": {"−1.5 to 0 eV": 0.64, "−0.3 to 0 eV": 0.43, "0 to 0.3 eV": 0.52, "0 to 1.5 eV": 0.75}, "shares_at_the_fermi_level_percent": {"La 5d": 27, "Ca 3d": 24, "Rh 4d": 16, "La 4f": 3, "the rest": 30}, "states_at_the_fermi_level_per_eV_per_atom_of_its_element": {"Ca 3d": 0.27, "La 5d": 0.63, "La 4f": 0.063, "Rh 4d": 0.19}}, "structure": {"cell": {"a": 4.238, "b": 6.169, "c": 9.49}, "sites": [["Ca", "4i", 0, 0, 0.308], ["La", "2b", 0, 0.5, 0.5], ["Rh", "4g", 0, 0.2801, 0]], "relaxed_in": "r²SCAN", "starting_structure": "a calculated one from the Alexandria database"}, "ground_state": {"method": "r²SCAN", "program": "our DFT code", "energy_above_hull_meV_per_atom": 37, "magnetic_order": "none"}, "notes_on_the_results": {"notes": ["Within 1.5 eV of the Fermi level the density of states, per eV and atom and averaged over about 0.1 eV, is highest (1.15) at the lower end of that range. Within 1.5 eV of the Fermi level it is lowest (0.36) at +0.35 eV."]}, "run_times": {"this_property": ["Our DFT code, r²SCAN single point with density of states, 2 runs (5 atoms, 10×10×10 k-mesh, 19×19×19 k-mesh for the density of states): 29 to 38 s each on 16 vCPUs (AMD EPYC).", "Of these, the runs added for the analysis of the shells (methods run: r²SCAN) used 7.7 vCPU-minutes.", "Of these, the runs added for the analysis of the Fermi level (methods run: r²SCAN) used 10 vCPU-minutes.", "A calculation may also rest on runs that weren't added for it."]}}